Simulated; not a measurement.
{"formula": "ThAu2", "space_group": "P6/mmm", "property": "Bader charges", "method": {"name": "r²SCAN, with Bader's analysis of the density", "program": "our DFT code", "known_error": "In our tests on over 100 crystals, our DFT code's and VASP's mean charges of an element differed by 0.01 e in the median, and by about 0.3 e at most, in perchlorates, where our DFT code's match a calculation with all the electrons."}, "notes": ["A Bader charge is not an oxidation state: in a salt it's usually smaller, and in an alloy it also counts how the atoms share the space.", "Our own script averages the atoms' charges, and gives any maximum of the density on a bond between two like atoms of a non-metal or metalloid to those atoms.", "Electrons between the atoms, as in an electride, count as an atom's unless the density has a maximum there.", "The values leave out spin–orbit coupling."], "values": {"mean_charges_e": {"Th": 1.84, "Au": -0.92}, "mean_basin_volumes_Å3": {"Th": 21.8, "Au": 23.2}}, "structure": {"cell": {"a": 4.78, "c": 3.449}, "sites": [["Th", "1a", 0, 0, 0], ["Au", "2d", "1/3", "2/3", 0.5]], "relaxed_in": "r²SCAN", "starting_structure": "a measured one from the Crystallography Open Database"}, "ground_state": {"method": "r²SCAN", "program": "our DFT code", "energy_above_hull_meV_per_atom": 0, "magnetic_order": "none"}, "run_times": {"this_property": ["Our DFT code, r²SCAN single point with Bader charges (3 atoms, 3,724 k-points, spin-polarised): 46 s on 4 vCPUs (AMD EPYC)."]}}